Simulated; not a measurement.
{"layers_of": "EtCp", "formula": "C7H9", "series": "Only the coverage changes.", "abbreviations": {"EtCp": "ethylcyclopentadienyl, C7H9"}, "face": "CoSi(100)", "about": "Part of a network of reactions for the thermal atomic layer deposition of CoSi on itself. The slab was cut from the crystal at rev-vdW-DF2's lattice (a = 4.419 Å), and is 7.5 Å thick, with its lowest 50% of atoms held and Co and Si outermost. In rev-vdW-DF2 it had the lowest surface energy, by only 1 to 3%, of 29 endings of 6 low-index faces that aren't polar, each in its smallest cell, at chemical potentials midway between those of the film's equilibria with its two neighbouring solids. In rev-vdW-DF2's tests of this slab with Cl, CO and an adatom, a finer k-mesh than the energies' moved an energy of adsorption by up to 0.008 eV (0.5%), a wider cell (where the site was the same) by 0.005 eV (0.3%), and more held layers by 0.01 eV (0.7%), where the percentages are of those energies' mean size. The clean slab has no moment in rev-vdW-DF2, but r²SCAN+rVV10 has a magnetic state that is 20 meV an atom lower, which isn't used.", "method": "Plane-wave PAW DFT in our DFT code. rev-vdW-DF2 made the structures and vibrations, from starts that learned potentials proposed, and r²SCAN+rVV10, optB88-vdW and RPBE are single points on those structures. optB88-vdW is close kin to rev-vdW-DF2, so their agreement shows little. RPBE has no dispersion, so it binds large fragments too weakly, to the slab and to each other. A star marks what is adsorbed. Energies are electronic, with no zero-point energy unless they say so. PET-MAD ran with D3 dispersion. The slab is Co48Si48, with its lowest 48 atoms held, in a cell of 1.17 nm² by 27.5 Å, with a dipole correction. Its k-mesh is 2×2 shifted for structures and 3×3 for energies, which are extrapolated from a Gaussian smearing of 0.2 eV. Each energy had a search for lower electronic states. rev-vdW-DF2's also tested for a magnet, and the other methods have spin only where it found one. Each layer is the lowest that was found with every copy whole and touching the slab, and with no atom of the slab over about 1.8 Å from its site. It has to repeat with the cell, so an order that doesn't fit is missed. Copies may not come within bonding distance, of about 1.25 single bonds, except by metal, Si or B atoms, or as bare P. Nothing here tests a layer against breaking up, or against a compound of the film. The cell holds only a few copies, and some counts can't pack evenly in it. So where the binding jumps, and by how much, depends on the cell as well as on the ligand. ", "known_errors": ["Against 9 binding energies of H, O and small molecules on Ru, Rh and Ir, derived from measurements, the mean absolute error was 0.33 eV (29% of the mean size) in rev-vdW-DF2, 0.49 (43%) in r²SCAN+rVV10, 0.33 (29%) in optB88-vdW and 0.29 (25%) in RPBE. In rev-vdW-DF2, all of them were too strong. RPBE's error is mostly that of NH₃ and two alkanes, which it binds too weakly or not at all. In rev-vdW-DF2, 7 differences between them of over 0.2 eV (0.61 on average) were 25% off, and 100% had the right sign. So rev-vdW-DF2 missed our pass mark (0.2 eV and 25%, with differences under 50% off and 85% right in sign). Trends between faces are barely tested. No measured case had a halogen, a precursor or a large ligand, or was on Mo or a compound.", "Against the 7 densest layers seen in vacuum on Ru and Rh, the mean absolute error was 0.10 of a layer (17% of the mean size) in rev-vdW-DF2, 0.14 (23%) in r²SCAN+rVV10, 0.10 (17%) in optB88-vdW and 0.08 (14%) in RPBE. Ours end where one more molecule binds by under 30 kT, partly at assumed temperatures, and Cl's and Br's were 56% and 31% too dense in rev-vdW-DF2, though slow sticking may limit the measured ones. Against 2 measured falls of binding with coverage on Ru, the mean absolute error was 0.18 eV (41% of the mean size) in rev-vdW-DF2, 0.15 (34%) in r²SCAN+rVV10, 0.18 (40%) in optB88-vdW and 0.07 (16%) in RPBE. So rev-vdW-DF2 met our pass mark (20% in the layers, and 0.2 eV and 50% in the falls). No measured case was of a large ligand, or on Mo or a compound.", "For 42 random fragments and faces, a search twice as long from another seed differed by 0.010 eV a copy on average over 216 counts (4% of their mean change with coverage), and 0.24 at worst, where no atom of the slab had moved by over 0.8 Å. Where one had, it was 0.037 eV a copy on average over 69 counts (11% of their mean change with coverage), and 0.23 at worst.", "In 54 random cases with no spin in the narrower cells, VASP's r²SCAN+rVV10 gave the changes in a copy's mean energy with coverage within 0.011 eV of this program's on average (2.4% of their mean size), and 0.05 eV at worst."], "search": "At each count the learned potential PET-MAD began 64 to 96 relaxations, of ordered and random arrangements and of changes to the lowest. Another learned potential also ranked the lowest, with short anneals. DFT relaxed up to 5 of each count, and a lower one may exist.", "reaction": "7 CH4(g) → (EtCp)* + 9.5 H2(g)", "how_to_read": "A further copy's energy is the mean for those added since the row before. Structures have z from the clean slab's highest atom, and leave out H. Distances between copies leave out H.", "clean_face_in_rev-vdW-DF2": {"sides_Å": [[12.5, 0.0], [-3.12, 9.37]], "repeats_of_its_smallest_cell": 6, "work_function_eV": 4.79, "highest_atoms_Å": "Si 7.82 3.70 -2.17; Si 10.94 0.57 -2.17; Si 1.57 3.70 -2.17; Si 4.69 0.57 -2.17; Si 4.69 6.82 -2.17; Si -1.56 6.82 -2.17; Co 5.61 4.66 -2.16; Co 8.74 1.54 -2.16; Co -0.64 4.66 -2.16; Co 2.48 1.54 -2.16; Co 2.48 7.79 -2.16; Co 8.73 7.79 -2.16; Co 4.73 2.49 -0.87; Co 4.74 8.74 -0.87; Co 10.98 2.49 -0.86; Co -1.52 8.74 -0.87; Co 1.61 5.62 -0.87; Co 7.86 5.61 -0.87; Si 6.86 1.55 -0.64; Si 6.86 7.79 -0.64; Si 0.61 1.55 -0.64; Si 0.61 7.80 -0.64; Si 3.73 4.67 -0.64; Si 9.98 4.67 -0.64; Si 6.35 4.07 0.00; Si 9.47 0.95 0.00; Si 0.10 4.08 0.00; Si 3.22 0.95 0.00; Si 3.22 7.20 0.00; Si 9.47 7.20 0.00; Co 8.46 3.07 -0.07; Co 8.46 9.32 -0.07; Co 2.21 3.08 -0.07; Co 2.21 9.33 -0.07; Co 5.34 6.20 -0.07; Co -0.91 6.20 -0.07"}, "layers": [{"copies": 1, "per_nm²": 0.9, "each_further_copy_eV": {"rev-vdW-DF2": 5.58, "r²SCAN+rVV10": 6.35, "optB88-vdW": 5.55, "RPBE": 7.87, "range": "2.32 eV, 37% of their mean size (0.80 eV without RPBE)", "signs": "agree"}, "in_rev-vdW-DF2": {"copies_by_their_bonds": {"C to 1 Co (×2); C to 1 Si": 1}, "bonds_to_the_slab_Å": {"C–Co": "2.11 to 2.20", "C–Si": "2.00"}, "mean_bader_charge_e": -0.61, "work_function_eV": 4.31, "largest_move_of_a_slab_atom_Å": 0.2, "structure_Å": "C 3.88 10.59 3.26; C 3.12 9.35 2.81; C 3.94 8.13 2.58; C 3.33 6.88 2.08; C 4.48 5.91 1.96; C 5.67 6.64 2.20; C 5.30 7.99 2.59"}}, {"copies": 2, "per_nm²": 1.7, "each_further_copy_eV": {"rev-vdW-DF2": 5.59, "r²SCAN+rVV10": 6.38, "optB88-vdW": 5.53, "RPBE": 8.04, "range": "2.51 eV, 39% of their mean size (0.85 eV without RPBE)", "signs": "agree"}, "mean_of_all_copies_eV": {"rev-vdW-DF2": 5.59, "r²SCAN+rVV10": 6.37, "optB88-vdW": 5.54, "RPBE": 7.95}, "in_rev-vdW-DF2": {"copies_by_their_bonds": {"C to 1 Co (×2); C to 1 Si": 2}, "bonds_to_the_slab_Å": {"C–Co": "2.10 to 2.18", "C–Si": "2.00"}, "to_the_nearest_other_copy_Å": "3.93", "mean_bader_charge_e": -0.65, "work_function_eV": 4.09, "largest_move_of_a_slab_atom_Å": 0.21, "structure_Å": "C 3.91 10.58 3.28; C 3.14 9.35 2.82; C 3.95 8.12 2.58; C 3.33 6.88 2.07; C 4.46 5.89 1.96; C 5.66 6.61 2.20; C 5.31 7.96 2.59; C -2.34 10.58 3.28; C -3.11 9.35 2.82; C -2.30 8.12 2.58; C -2.92 6.88 2.07; C -1.79 5.89 1.96; C -0.59 6.61 2.20; C -0.94 7.96 2.59"}}, {"copies": 3, "per_nm²": 2.6, "each_further_copy_eV": {"rev-vdW-DF2": 6.8, "r²SCAN+rVV10": 7.68, "optB88-vdW": 6.67, "RPBE": 9.2, "range": "2.53 eV, 33% of their mean size (1.01 eV without RPBE)", "signs": "agree"}, "mean_of_all_copies_eV": {"rev-vdW-DF2": 5.99, "r²SCAN+rVV10": 6.8, "optB88-vdW": 5.92, "RPBE": 8.37}, "in_rev-vdW-DF2": {"copies_by_their_bonds": {"C to 1 Co (×2); C to 1 Si": 3}, "bonds_to_the_slab_Å": {"C–Co": "2.07 to 2.24", "C–Si": "2.00 to 2.07"}, "to_the_nearest_other_copy_Å": "3.06 to 3.71", "mean_bader_charge_e": -0.64, "work_function_eV": 4.07, "largest_move_of_a_slab_atom_Å": 0.24, "structure_Å": "C 5.59 3.40 4.35; C 4.45 4.00 3.54; C 3.49 3.02 2.96; C 2.29 3.39 2.22; C 1.60 2.21 1.85; C 2.51 1.05 2.17; C 3.55 1.65 3.02; C 6.07 7.11 4.29; C 5.83 7.34 2.79; C 4.53 8.03 2.51; C 3.25 7.38 2.17; C 2.27 8.50 2.00; C 3.01 9.71 2.04; C 4.38 9.39 2.38; C 11.14 3.01 4.27; C 10.30 3.27 3.01; C 10.28 4.71 2.60; C 11.47 5.47 2.23; C 11.08 6.81 1.98; C 9.58 6.89 2.09; C 9.19 5.53 2.53"}}, {"copies": 4, "per_nm²": 3.4, "each_further_copy_eV": {"rev-vdW-DF2": 6.69, "r²SCAN+rVV10": 7.55, "optB88-vdW": 6.44, "RPBE": 9.23, "range": "2.79 eV, 37% of their mean size (1.11 eV without RPBE)", "signs": "agree"}, "mean_of_all_copies_eV": {"rev-vdW-DF2": 6.17, "r²SCAN+rVV10": 6.99, "optB88-vdW": 6.05, "RPBE": 8.58}, "in_rev-vdW-DF2": {"copies_by_their_bonds": {"C to 1 Co (×2); C to 1 Si": 2, "C to 1 Co": 1, "C to 1 Co; C to 1 Si": 1}, "bonds_to_the_slab_Å": {"C–Co": "2.08 to 2.23", "C–Si": "2.01 to 2.15"}, "to_the_nearest_other_copy_Å": "3.09 to 3.40", "mean_bader_charge_e": -0.49, "work_function_eV": 4.15, "largest_move_of_a_slab_atom_Å": 0.22, "structure_Å": "C 3.17 9.93 4.32; C 2.75 9.14 3.08; C 3.71 8.09 2.66; C 3.26 6.83 2.06; C 4.49 5.99 1.91; C 5.60 6.85 2.14; C 5.09 8.12 2.62; C 8.33 8.67 4.36; C 9.19 9.14 3.17; C 10.09 8.07 2.68; C 9.57 6.83 2.09; C 10.77 5.94 1.93; C 11.91 6.74 2.17; C 11.46 8.04 2.64; C 1.68 4.80 6.35; C 1.83 5.34 4.92; C 2.09 4.24 3.92; C 1.25 3.80 2.93; C 1.87 2.69 2.20; C 3.14 2.47 2.91; C 3.27 3.41 3.90; C 10.74 2.96 4.47; C 10.15 2.56 3.12; C 8.78 3.11 2.86; C 7.80 2.53 2.00; C 6.53 3.30 2.20; C 6.82 4.24 3.24; C 8.16 4.16 3.58"}}, {"copies": 5, "per_nm²": 4.3, "each_further_copy_eV": {"rev-vdW-DF2": 8.11, "r²SCAN+rVV10": 9.01, "optB88-vdW": 7.97, "RPBE": 10.47, "range": "2.50 eV, 28% of their mean size (1.04 eV without RPBE)", "signs": "agree"}, "mean_of_all_copies_eV": {"rev-vdW-DF2": 6.55, "r²SCAN+rVV10": 7.39, "optB88-vdW": 6.43, "RPBE": 8.96}, "in_rev-vdW-DF2": {"copies_by_their_bonds": {"C to 1 Co; C to 1 Si": 2, "C to 1 Co and 1 Si; H to 1 Co": 1, "C to 1 Co": 1, "C to 1 Co (×2); C to 1 Si": 1}, "bonds_to_the_slab_Å": {"C–Co": "2.07 to 2.28", "C–Si": "2.01 to 2.08", "H–Co": "1.66"}, "to_the_nearest_other_copy_Å": "2.94 to 3.12", "mean_bader_charge_e": -0.52, "work_function_eV": 3.93, "largest_move_of_a_slab_atom_Å": 0.23, "structure_Å": "C 4.70 8.84 5.54; C 3.67 7.73 5.35; C 3.77 7.01 4.04; C 4.52 7.35 2.93; C 4.21 6.42 1.82; C 3.23 5.48 2.41; C 2.97 5.86 3.70; C 12.18 2.66 6.17; C 11.94 3.11 4.72; C 11.63 1.99 3.78; C 12.24 1.74 2.57; C 11.70 0.52 2.00; C 10.70 0.06 2.95; C 10.66 0.93 4.02; C 7.72 6.02 5.38; C 8.54 4.90 4.75; C 7.88 4.22 3.59; C 8.43 3.13 2.86; C 7.47 2.61 1.97; C 6.28 3.51 2.06; C 6.60 4.45 3.12; C -0.25 6.80 5.71; C -0.23 7.66 4.44; C -1.09 7.09 3.36; C -0.75 5.97 2.51; C -1.92 5.53 1.84; C -2.99 6.55 2.12; C -2.41 7.42 3.14; C 3.53 2.80 5.14; C 2.81 2.26 3.91; C 3.64 1.33 3.08; C 4.99 1.12 3.19; C 5.40 0.03 2.36; C 4.24 -0.55 1.79; C 3.10 0.41 2.07"}}, {"copies": 6, "per_nm²": 5.1, "each_further_copy_eV": {"rev-vdW-DF2": 8.43, "r²SCAN+rVV10": 9.29, "optB88-vdW": 8.3, "RPBE": 10.92, "range": "2.62 eV, 28% of their mean size (0.99 eV without RPBE)", "signs": "agree"}, "mean_of_all_copies_eV": {"rev-vdW-DF2": 6.87, "r²SCAN+rVV10": 7.71, "optB88-vdW": 6.74, "RPBE": 9.29}, "in_rev-vdW-DF2": {"copies_by_their_bonds": {"C to 1 Co; C to 1 Si; H to 1 Co": 3, "C to 1 Co; C to 1 Si": 2, "C to 1 Co": 1}, "bonds_to_the_slab_Å": {"C–Co": "2.05 to 2.16", "C–Si": "2.09 to 2.23", "H–Co": "1.74 to 1.83"}, "to_the_nearest_other_copy_Å": "2.60 to 3.03", "mean_bader_charge_e": -0.43, "work_function_eV": 3.81, "largest_move_of_a_slab_atom_Å": 0.19, "structure_Å": "C 1.30 4.16 6.47; C 1.71 5.02 5.26; C 1.43 4.34 3.95; C 2.41 3.75 3.11; C 1.77 3.12 2.04; C 0.32 3.35 2.17; C 0.18 4.11 3.40; C 4.34 7.50 6.35; C 4.86 8.13 5.05; C 4.46 7.36 3.82; C 5.30 6.53 3.05; C 4.54 5.91 2.02; C 3.16 6.45 2.14; C 3.17 7.30 3.28; C 10.97 0.86 6.18; C 11.46 1.56 4.90; C 10.88 0.95 3.66; C 11.56 0.16 2.74; C 10.64 -0.46 1.81; C 9.31 0.21 2.10; C 9.51 0.98 3.29; C 7.48 4.16 6.75; C 7.05 4.82 5.43; C 7.76 4.27 4.23; C 9.18 4.13 4.10; C 9.47 3.54 2.88; C 8.22 3.32 2.17; C 7.18 3.79 3.05; C -2.03 6.94 6.50; C -1.61 7.87 5.35; C -1.90 7.30 4.00; C -0.93 6.83 3.08; C -1.56 6.27 1.97; C -3.02 6.46 2.14; C -3.16 7.07 3.44; C 4.35 1.21 6.38; C 4.75 2.04 5.15; C 4.47 1.33 3.86; C 5.44 0.97 2.90; C 4.84 0.19 1.89; C 3.40 0.14 2.20; C 3.23 0.84 3.42"}}], "denser_layers": "With 7 copies PET-MAD's relaxations left no such layer: two copies came within bonding distance (31 starts); a copy rose out of contact with the slab (1 start). DFT didn't try that count. So the last row is where the search ended, and a real layer may saturate before or after it.", "whether_the_methods_agree_on_further_copies": {"margin_eV": 0.05, "on_each_member's_sign": {"agree": 6, "disagree": 0}, "on_each_pair's_order": {"agree": 13, "disagree": 0, "too_close_to_tell": 2}}, "run_times": ["a search for a fragment's layers with the learned potential PET-MAD (224 atoms): 8,858 s on 16 vCPUs (AMD EPYC).", "anneals by molecular dynamics, and relaxations with a learned potential, and not DFT, 6 runs (112 to 192 atoms): 118 to 142 s each on one shared H100.", "relaxations with a learned potential, and not DFT, 6 runs (112 to 192 atoms): 2 to 5 s each on one shared H100.", "rev-vdW-DF2 relaxation of a slab in our DFT code, 27 runs (96 to 192 atoms): 26 to 863 s each on 16 vCPUs (AMD EPYC, Intel Xeon).", "rev-vdW-DF2 single point on a slab in our DFT code, with a search for lower electronic states, 8 runs (96 to 192 atoms): 41 to 664 s each on 16 vCPUs (AMD EPYC).", "r²SCAN+rVV10 single point on a slab in our DFT code, with a search for lower electronic states, 7 runs (96 to 192 atoms): 145 to 270 s each on 16 vCPUs (AMD EPYC, Intel Xeon).", "optB88-vdW single point on a slab in our DFT code, with a search for lower electronic states, 7 runs (96 to 192 atoms): 46 to 85 s each on 16 vCPUs (AMD EPYC).", "RPBE single point on a slab in our DFT code, with a search for lower electronic states, 7 runs (96 to 192 atoms): 49 to 100 s each on 16 vCPUs (AMD EPYC)."]}